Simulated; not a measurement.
{"property": "XPS core-level shifts at a defect", "host": "zinc-blende GaAs", "formula": "GaAs", "space_group": "F-43m", "defect": "Mg on a site of Ga next to Sn on a site of Ga", "symbol": "Mg_Ga–Sn_Ga(0)", "charge": 0, "series": ["Core-level shifts of Mg in zinc-blende GaAs", "Core-level shifts of Sn in zinc-blende GaAs", "Core-level shifts of the host's atoms around a guest on a site of Ga next to Sn on a site of Ga in zinc-blende GaAs"], "method": "Every value is calculated by DFT, and not measured, in the plane-wave PAW program VASP 6.6.1. The cell has 216 sites, on a lattice from r²SCAN in our DFT code, with one mean-value k-point, a cutoff of 410 eV, a finer grid for the density than usual and the PAW files As_GW, Ga_GW, Mg_GW and Sn_d. The start is the lowest state of this charge in an earlier search of many sites, shapes and spins, in r²SCAN and HSE06. Its relaxation is in the meta-GGA r²SCAN, as a closed shell. That state's bonds, charges and core levels are used to choose at most three atoms, within 5.5 Å of the defect. On that structure, r²SCAN, the screened hybrid HSE06 and the GGA PBEsol give each one's binding energy as the difference of two total energies (ΔSCF), without and with a whole core hole. Its electron leaves the cell, the valence electrons relax, and the atoms and the other core electrons are held. The hole has no spin, and there is no spin–orbit coupling. Such an energy holds a constant of the PAW file, so only its shift is given, from a reference in the same supercell. Our own code aligns each cell with the perfect one by its far atoms' core levels, and takes out the potential of a charged defect's images, as Kumagai and Oba's point charges (Phys. Rev. B 89, 195205) in the crystal's calculated static permittivity. Bader charges are from critic2, with the smooth valence density summed in the whole density's basins, so they can differ from all-electron ones. The warm-ups start from neutral atoms' density, which in a charged cell draws a harmless warning from VASP's mixer (BRMIX).", "definitions": "A positive shift is to a higher binding energy. It's that between two peaks of one sample, with one Fermi level, in the limit of few defects. A defect that moves the Fermi level also moves all the peaks together, which isn't counted. A charged defect's own potential is counted, with no screening by free carriers or by a nearby defect of the other sign. The initial-state part is from the Kohn–Sham core level in the ground state, and the screening part is the rest, which is negative where the electrons screen the hole better than at the reference. The final state is the one that an SCF with a closed shell reached, and there are no satellites, widths or intensities. Few atoms lie beside a dilute defect, so a shift doesn't show that its peak could be seen. A small v is a vacancy.", "lab_check": "This method missed its lab check, whose mark was a mean miss of 25%. On 36 shifts of a host's atom with one or two known bonds changed, r²SCAN's mean miss was 0.63 eV, or 56% of the measured shifts' mean size (59% in HSE06 and 52% in PBEsol). Of the 34 that were measured at 0.3 eV or more, it gave 33 the right sign and 1 almost no shift, but it gave the smaller shift of Si–H in silicon the wrong sign. All are lines of O, C, Si, Ge or As, so no metal's line was checked, and none was measured at a lone defect in a bulk crystal. They are of the same bond at a surface, at an interface or in a film, where its strain, screening and charge differ. Our shift was too large in 13 of the 14 where our defect was charged (mostly O–H), and too small in 15 of the 22 where it was neutral. On 6 shifts between two forms of a guest, mostly in heavily doped or implanted samples, r²SCAN's mean miss was 2.55 eV (89%), with every sign right. Most of that miss is from two shifts in SiO₂ between forms of opposite charge, which it made about 2.5 times too large.", "known_error": "In our tests in r²SCAN, a cell about twice as large moved 35 shifts at 16 charged defects by a mean 0.02 eV (1.5% of their mean size) and at most 0.08, and 12 shifts at 6 neutral ones by a mean 0.04 eV (6%) and at most 0.15, at a deep defect in silicon. A cutoff of 600 eV with harder PAW files for the light elements moved 20 shifts by a mean 0.01 eV (0.7%). Like atoms' core levels in the perfect cells differ by up to 0.04 eV, and mostly by under 0.01, so a shift of under 0.1 eV means little. Searching 61 defects again, with three times the random moves, found a lower state at 7 of their 183 stable charges (4%).", "notes": ["With one k-point, atoms that should be alike beside a deep defect in silicon can differ in their places and shifts, and the most shifted of them is the one given. This host's narrow gap probably gives it the same error.", "In our test on one pair of gas molecules, the frozen core of this PAW file for Mg made the Mg 2p shift 13% larger than all-electron ΔSCF's in PySCF.", "This PAW file for As freezes the shallow 3d shell that holds the hole, which can put its shifts off, above all beside O or F. "], "lines": [{"line": "Mg 2p", "atom": "Mg1", "which": "the defect's own Mg", "neighbours_in_r²SCAN": "4 As at 2.53 to 2.55 Å", "Bader_charge_in_r²SCAN_e": 1.53, "against": "the line of Mg_Ga(-1) in the same crystal", "shift_eV": {"r²SCAN": 0.27, "HSE06": 0.28, "PBEsol": 0.26}, "agreement_between_methods": "The three methods agree on the sign. They span 0.02 eV, or 7% of their mean size.", "parts_in_r²SCAN_eV": {"initial_state": 0.27, "screening": 0.0}, "alignment_and_images_included_in_r²SCAN_eV": 0.2, "reference_sites_in_r²SCAN": [{"neighbours": "4 As at 2.54 Å", "Bader_charge_e": 1.53}]}, {"line": "Sn 3d", "atom": "Sn2", "which": "the defect's own Sn", "neighbours_in_r²SCAN": "4 As at 2.57 to 2.61 Å", "Bader_charge_in_r²SCAN_e": 0.81, "against": "the line of Sn_Ga(+1) in the same crystal", "shift_eV": {"r²SCAN": -0.26, "HSE06": -0.26, "PBEsol": -0.24}, "agreement_between_methods": "The three methods agree on the sign. They span 0.02 eV, or 8% of their mean size.", "parts_in_r²SCAN_eV": {"initial_state": -0.26, "screening": 0.0}, "alignment_and_images_included_in_r²SCAN_eV": -0.18, "reference_sites_in_r²SCAN": [{"neighbours": "4 As at 2.60 Å", "Bader_charge_e": 0.81}]}, {"line": "As 3d", "atom": "As6", "which": "the As whose bonds the defect changes most, or one of several such, which is on or near a site of its own, 2.6 Å from the nearest part of the defect", "neighbours_in_r²SCAN": "2 Ga at 2.43 Å, 1 Mg at 2.55 Å and 1 Sn at 2.57 Å", "Bader_charge_in_r²SCAN_e": -0.9, "against": "the line of As in the perfect crystal", "shift_eV": {"r²SCAN": -0.13, "HSE06": -0.13, "PBEsol": -0.13}, "agreement_between_methods": "The three methods agree on the sign. They span 0.00 eV, or 0% of their mean size.", "parts_in_r²SCAN_eV": {"initial_state": -0.17, "screening": 0.04}, "alignment_and_images_included_in_r²SCAN_eV": 0.02, "reference_sites_in_r²SCAN": [{"neighbours": "4 Ga at 2.45 Å", "Bader_charge_e": -0.67}]}], "structure_in_r²SCAN": {"shape": "One Mg lies on a 4-fold site of Ga, with 4 As at 2.53 to 2.55 Å. One Sn lies on a 4-fold site of Ga, with 4 As at 2.57 to 2.61 Å. Those two atoms are 4.06 Å apart.", "largest_force_eV_per_Å": 0.02, "triplet_above_the_closed_shell_at_this_structure_and_k_point_eV": 1.52, "nearest_and_most_shifted_atoms": {"columns": "atom, x, y and z (Å from the defect's middle), Bader charge (e), and initial-state shift (eV; As 3d, Ga 2p, Mg 2p and Sn 3d) from its own site in the perfect crystal, or for one of the defect's own atoms from its reference. The initial-state shifts of Ga are rough here, with the d shell frozen, which has moved them by up to 0.6 eV, or more than their size", "rows": ["Mg1 -1.436 1.435 0.032 +1.53 +0.27", "Sn2 1.436 -1.435 -0.032 +0.81 -0.26", "As3 0.072 2.874 1.464 -0.94 -0.53", "As4 -2.875 -0.072 1.464 -0.94 -0.53", "As5 -2.870 2.870 -1.479 -0.94 -0.57", "As6 -0.026 0.026 -1.560 -0.90 -0.17", "As7 2.950 -2.950 -1.500 -0.67 +0.31", "As8 2.925 0.064 1.495 -0.67 +0.30", "As9 -0.063 -2.925 1.494 -0.67 +0.30", "Ga10 -4.243 4.244 -0.037 +0.67 -0.14", "Ga11 -4.247 1.370 2.845 +0.67 -0.12", "Ga12 -1.369 4.247 2.845 +0.67 -0.12", "Ga13 -4.246 1.430 -2.848 +0.67 -0.12", "Ga14 -1.429 4.246 -2.848 +0.67 -0.12", "Ga15 1.473 1.407 -2.889 +0.67 -0.02", "Ga16 -4.252 -1.448 0.029 +0.67 -0.10"]}, "references": {"Mg_Ga(-1)": "One Mg lies on a 4-fold site of Ga, with 4 As at 2.54 Å.", "Sn_Ga(+1)": "One Sn lies on a 4-fold site of Ga, with 4 As at 2.60 Å."}, "primitive_cell_Å": ["2.8340 -2.8341 0.0000", "-2.8340 0.0000 -2.8340", "2.8340 2.8341 0.0000"], "supercell_matrix": [[3, 6, 3], [3, 0, 3], [3, 0, -3]], "nearest_image_Å": 17}, "run_times": ["r²SCAN relaxation in VASP, with core levels and a triplet's single point, 3 runs (216 atoms): 953 to 1,182 s each on 16 vCPUs (AMD EPYC).", "r²SCAN relaxation of the perfect cell in VASP, with core levels (216 atoms): 655 s on 16 vCPUs (AMD EPYC).", "r²SCAN single point in VASP, and its Bader charges in critic2, 4 runs (216 atoms): 945 to 1,137 s each on 16 vCPUs (AMD EPYC, Intel Xeon).", "r²SCAN single points without a core hole and with each, in VASP, from a semilocal warm-up, 4 runs (216 atoms): 1,392 to 2,325 s each on 16 vCPUs (AMD EPYC, Intel Xeon).", "HSE06 single point without a core hole, in VASP, from a semilocal warm-up, 4 runs (216 atoms): 1,531 to 2,349 s each on 16 vCPUs (AMD EPYC, Intel Xeon).", "HSE06 single point with a core hole, in VASP, from a semilocal warm-up, 6 runs (216 atoms): 1,409 to 2,441 s each on 16 vCPUs (AMD EPYC, Intel Xeon).", "PBEsol single points without a core hole and with each, in VASP, from a semilocal warm-up, 4 runs (216 atoms): 412 to 891 s each on 16 vCPUs (AMD EPYC, Intel Xeon).", "PBEsol single point without a core hole, in VASP, from a semilocal warm-up (216 atoms): 140 s on 16 vCPUs (Intel Xeon)."]}